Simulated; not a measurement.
{"material": "amorphous SiO₂/largely crystalline HfO₂ with an oxide layer of 75% Zr and 25% Pm", "family": "dipole layers between amorphous silica and largely crystalline hafnia", "design": {"dopant": "Zr", "codopant": "Pm", "share": 25}, "added_cations_1e14_per_cm2": {"Pm": 1.81, "Zr": 5.44}, "method": "Learned potentials made this structure. NEP89 quenched the two films, and PET-MAD relaxed them, and then, with every mass set to 25 u, melted the middle of the stack at 5000 K, held it at 3200 K for 4.5 ps, cooled it to 1400 K in 9 ps and then to 100 K, and relaxed it. r²SCAN in our DFT code at 500 eV (PAW, Γ point, dipole correction) then relaxed it for up to 12 steps, towards 0.12 eV/Å. Atoms tagged 0 stayed where the potentials put them, and those tagged 2 moved as one body. The undoped stacks' and crystalline oxides' values were calculated beforehand in our DFT code, with the same PAW files. A threshold shift is the vacuum step of a blank, which is the same stack with a layer of HfO₂, less this stack's. The learned potential is poor for open 4f shells, so it melted La in place of Pm, and only the DFT relaxation tells the two apart. There Pm is trivalent, with its 4f electrons held in the core, so their levels are left out of the gap.", "check_against_measurements": "This method missed its check: for six elements, differences between mean shifts were 0.32 V off, where 0.25 was allowed and predicting no change gives 0.44. That supports a large change's direction, and not its size. The other quantities are unchecked. No measured shift was compared for Pm. No measured shift was compared for Zr.", "limits": "There is no silicon channel, gate metal or fixed charge, and the layer was put at the interface by hand. The potentials have no explicit long-range electrostatics. PET-MAD's energies favour large dipoles more than r²SCAN's do, so it probably exaggerates differences between layers. The slab's free faces can set its gap. The melt's height is fixed by an assumed volume for each oxide, which the added thickness mostly repeats.", "note": "This is one small glass. Its step scatters from glass to glass by 0.6 to 1.2 V, depending on the layer, so only the mean of many is a prediction. A state's shares are as our DFT code divides it among the atoms, and another division would give other shares.", "caution": "Some of these results are doubtful; see the notes after them.", "zero_of_the_shifts": "The blank only adds HfO₂ to HfO₂, which should shift nothing, yet its vacuum step lies 0.26 ± 0.05 V from that of the stack with no layer, for an unknown cause. So the zero of these shifts is unsure by about that much, and those from the blank were mostly more negative than the measured ones. This layer's mean shift is negative from the blank and positive from the stack with no layer, so the calculation doesn't show which way it moves a threshold.", "threshold_shift_of_all_cells_V": {"mean": -0.224, "standard_error": 0.069, "cells": 126, "mean_from_the_stack_with_no_layer": 0.037}, "r2SCAN": {"vacuum_step_hafnia_less_silica_eV": -1.268, "slab_gap_eV": 3.72, "highest_filled_state_shares": {"O": 0.95, "Si": 0.0, "Hf": 0.05, "Zr": 0.0, "Pm": 0.0}, "lowest_empty_state_shares": {"O": 0.32, "Si": 0.01, "Hf": 0.1, "Zr": 0.57, "Pm": 0.0}, "threshold_shift_V": -0.303, "largest_force_left_eV_per_angstrom": 0.088, "dopants": {"Pm": {"effective_coordination_number": 4.09, "oxygen_bond_angstrom": 2.281, "share_of_its_oxygens_on_Si": 1.0, "share_of_its_oxygens_on_Hf": 0.2}, "Zr": {"effective_coordination_number": 5.11, "oxygen_bond_angstrom": 2.068, "share_of_its_oxygens_on_Si": 0.44, "share_of_its_oxygens_on_Hf": 0.56}}, "Si_O_Si_bridges": 39, "oxygens_on_one_Si": 19, "O_O_bonds": 0}, "structure_from_the_learned_potentials": {"cell_angstrom": [10.5, 10.5, 29.0], "elements": "O Si Si O O Si Si O O Si O O O O O O Si Si O O O O O Si O O O O O Si O O Si Si Si O O O O O Si O Si O O Si O Si O O O O O O Si Si Si O Si O Si O O O O O Si Si Si O O O O O O O Hf O O Hf Hf O Hf O Hf O O Hf O O O Hf O O Hf O Hf O O Hf O O O O Hf O O O Hf Hf O O O Hf O Hf O Hf O O O Hf O Hf O Hf O O O Hf O O Hf O O Hf O Hf O O O Hf O O Zr O O Zr O Zr O Pm O Pm Zr O O O O O Zr O O O Zr O O", "tags": "01110110100100100000110011110000010110001101001101000110001101001101100012212112121121211212222111121122221221122221211121122112121112212211212211111111111111111111111", "positions_angstrom": [[3.617, 1.126, 7.479], [1.415, 1.668, 10.924], [2.175, 0.658, 13.832], [8.23, 1.31, 10.367], [2.63, 7.328, 5.652], [8.268, 8.846, 12.537], [3.122, 6.103, 13.481], [6.095, 4.151, 5.889], [8.063, 10.05, 13.589], [1.507, 3.139, 6.275], [9.418, 0.23, 6.106], [2.003, 8.304, 10.079], [2.141, 4.634, 6.036], [0.182, 6.115, 6.098], [6.216, 2.8, 10.18], [10.441, 2.784, 5.943], [6.279, 2.517, 6.08], [1.749, 6.162, 6.428], [7.219, 9.412, 6.958], [8.988, 1.961, 8.029], [9.146, 7.931, 17.965], [0.098, 3.986, 14.182], [2.459, 2.173, 5.378], [8.832, 9.543, 7.059], [9.728, 8.952, 11.953], [5.209, 7.455, 11.254], [10.062, 5.986, 11.237], [0.941, 2.813, 19.756], [9.32, 8.074, 6.663], [2.61, 7.685, 8.748], [4.846, 8.746, 6.419], [6.202, 2.205, 7.679], [6.778, 5.261, 6.88], [7.31, 10.246, 14.986], [9.443, 6.507, 7.034], [0.279, 1.079, 9.964], [6.594, 2.586, 12.407], [1.699, 2.822, 7.87], [9.465, 6.393, 8.666], [7.808, 2.2, 5.628], [4.177, 6.359, 10.657], [7.195, 9.044, 11.325], [3.26, 8.761, 6.196], [4.692, 4.873, 10.796], [5.09, 1.649, 5.363], [9.194, 1.832, 6.404], [2.83, 1.753, 10.051], [7.96, 6.244, 14.438], [9.324, 9.931, 8.558], [8.53, 4.157, 10.522], [3.969, 6.852, 9.062], [2.619, 8.9, 7.674], [6.53, 4.688, 8.38], [0.883, 1.039, 14.737], [7.666, 2.677, 11.091], [3.077, 2.262, 8.506], [6.088, 8.315, 7.325], [6.265, 6.781, 6.835], [8.892, 5.8, 10.107], [2.521, 9.572, 14.03], [3.602, 1.123, 5.848], [1.182, 3.166, 11.477], [8.343, 5.433, 6.535], [1.749, 6.509, 8.036], [3.787, 4.683, 13.791], [4.054, 7.259, 14.103], [5.746, 3.326, 8.757], [9.32, 0.922, 9.249], [6.514, 7.901, 10.417], [5.972, 8.356, 8.958], [3.092, 10.142, 5.346], [4.138, 3.494, 8.606], [6.722, 1.246, 14.825], [0.324, 8.121, 21.631], [0.372, 9.872, 23.586], [4.069, 3.166, 16.737], [1.738, 9.87, 22.111], [9.27, 6.19, 15.433], [1.453, 8.338, 18.046], [6.987, 2.864, 22.13], [2.469, 2.842, 17.973], [5.576, 1.119, 21.641], [7.584, 2.957, 17.995], [9.126, 1.439, 18.164], [9.579, 4.615, 23.221], [8.583, 2.762, 15.95], [8.431, 9.868, 23.651], [2.615, 6.551, 18.04], [3.549, 1.54, 14.037], [8.098, 4.614, 21.843], [8.111, 4.894, 13.508], [6.987, 6.365, 22.129], [3.174, 9.869, 23.645], [8.433, 6.368, 23.651], [1.738, 2.87, 22.108], [1.491, 9.976, 19.967], [0.078, 8.052, 19.512], [1.488, 6.524, 19.991], [3.199, 5.665, 16.328], [6.99, 9.866, 22.125], [4.316, 9.666, 19.403], [3.573, 1.517, 18.974], [5.617, 2.864, 23.602], [5.572, 4.613, 21.643], [1.737, 6.371, 22.111], [2.853, 8.121, 21.827], [6.802, 2.575, 19.822], [8.102, 8.116, 21.838], [9.577, 8.117, 23.221], [0.343, 4.832, 19.426], [9.482, 6.35, 19.833], [5.573, 8.11, 21.642], [8.432, 2.864, 23.655], [9.579, 1.117, 23.22], [5.618, 6.362, 23.602], [7.99, 6.235, 18.413], [0.322, 4.619, 21.63], [5.465, 7.956, 19.546], [6.882, 6.48, 19.996], [9.418, 9.78, 19.637], [0.374, 2.87, 23.587], [5.44, 1.024, 19.527], [6.153, 1.336, 17.571], [4.32, 4.618, 23.223], [5.617, 9.866, 23.592], [7.667, 3.003, 14.102], [3.682, 8.238, 17.092], [2.856, 1.118, 21.825], [2.422, 4.561, 18.794], [4.32, 8.117, 23.223], [6.55, 4.694, 17.483], [6.55, 6.19, 15.233], [0.094, 0.946, 19.565], [2.852, 4.622, 21.827], [0.373, 6.368, 23.588], [5.093, 4.977, 15.948], [0.326, 1.124, 21.629], [4.322, 1.117, 23.222], [8.91, 2.61, 12.413], [6.788, 9.945, 19.839], [8.104, 1.116, 21.835], [8.023, 9.57, 18.141], [3.175, 2.869, 23.638], [3.175, 6.371, 23.642], [0.606, 5.326, 15.576], [8.359, 10.17, 16.213], [5.819, 3.459, 14.875], [4.908, 1.629, 15.777], [6.685, 8.026, 17.928], [2.765, 9.923, 18.178], [1.193, 0.956, 17.763], [1.259, 8.281, 12.112], [2.945, 6.394, 11.829], [4.362, 3.122, 12.096], [10.132, 4.203, 12.29], [1.575, 6.352, 14.004], [4.173, 6.614, 19.21], [0.934, 3.339, 16.623], [8.01, 7.501, 13.418], [5.916, 9.457, 15.202], [10.316, 1.745, 16.279], [1.757, 0.693, 12.205], [3.591, 0.217, 16.401], [0.608, 5.833, 17.554], [4.043, 8.84, 15.276], [7.547, 6.658, 10.342], [8.979, 4.304, 18.532]]}, "structure_after_r2SCAN": {"cell_angstrom": [10.5, 10.5, 29.0], "elements": "O Si Si O O Si Si O O Si O O O O O O Si Si O O O O O Si O O O O O Si O O Si Si Si O O O O O Si O Si O O Si O Si O O O O O O Si Si Si O Si O Si O O O O O Si Si Si O O O O O O O Hf O O Hf Hf O Hf O Hf O O Hf O O O Hf O O Hf O Hf O O Hf O O O O Hf O O O Hf Hf O O O Hf O Hf O Hf O O O Hf O Hf O Hf O O O Hf O O Hf O O Hf O Hf O O O Hf O O Zr O O Zr O Zr O Pm O Pm Zr O O O O O Zr O O O Zr O O", "tags": "01110110100100100000110011110000010110001101001101000110001101001101100012212112121121211212222111121122221221122221211121122112121112212211212211111111111111111111111", "positions_angstrom": [[3.617, 1.126, 7.479], [1.44, 1.672, 10.888], [2.244, 0.716, 13.718], [8.245, 1.307, 10.364], [2.63, 7.328, 5.652], [8.394, 8.99, 12.388], [3.064, 6.198, 13.403], [6.095, 4.151, 5.889], [8.201, 10.248, 13.389], [1.507, 3.139, 6.275], [9.418, 0.23, 6.106], [2.019, 8.345, 10.062], [2.141, 4.634, 6.036], [0.182, 6.115, 6.098], [6.232, 2.812, 10.169], [10.441, 2.784, 5.943], [6.279, 2.517, 6.08], [1.749, 6.162, 6.428], [7.219, 9.412, 6.958], [8.988, 1.961, 8.029], [9.206, 8.227, 17.72], [0.014, 4.055, 14.144], [2.459, 2.173, 5.378], [8.832, 9.543, 7.059], [9.833, 9.042, 11.755], [5.24, 7.482, 11.254], [10.091, 6.013, 11.195], [0.984, 3.067, 19.537], [9.32, 8.074, 6.663], [2.61, 7.685, 8.748], [4.846, 8.746, 6.419], [6.202, 2.205, 7.679], [6.778, 5.261, 6.88], [7.429, 10.423, 14.773], [9.443, 6.507, 7.034], [0.297, 1.135, 9.913], [6.64, 2.644, 12.352], [1.699, 2.822, 7.87], [9.465, 6.393, 8.666], [7.808, 2.2, 5.628], [4.19, 6.404, 10.651], [7.241, 9.102, 11.246], [3.26, 8.761, 6.196], [4.677, 4.916, 10.814], [5.09, 1.649, 5.363], [9.194, 1.832, 6.404], [2.861, 1.742, 10.044], [7.96, 6.4, 14.281], [9.324, 9.931, 8.558], [8.564, 4.174, 10.467], [3.969, 6.852, 9.062], [2.619, 8.9, 7.674], [6.53, 4.688, 8.38], [0.995, 1.181, 14.636], [7.703, 2.702, 11.045], [3.077, 2.262, 8.506], [6.088, 8.315, 7.325], [6.265, 6.781, 6.835], [8.898, 5.818, 10.094], [2.607, 9.634, 13.928], [3.602, 1.123, 5.848], [1.242, 3.16, 11.481], [8.343, 5.433, 6.535], [1.749, 6.509, 8.036], [3.712, 4.77, 13.709], [4.034, 7.304, 14.062], [5.746, 3.326, 8.757], [9.328, 0.921, 9.241], [6.542, 7.924, 10.408], [5.972, 8.356, 8.958], [3.092, 10.142, 5.346], [4.138, 3.494, 8.606], [6.768, 1.396, 14.654], [0.355, 8.402, 21.383], [0.404, 10.154, 23.337], [4.076, 3.363, 16.486], [1.769, 10.152, 21.862], [9.158, 6.283, 15.412], [1.535, 8.596, 17.802], [7.018, 3.145, 21.881], [2.502, 3.116, 17.766], [5.607, 1.4, 21.392], [7.604, 3.248, 17.783], [9.163, 1.681, 17.972], [9.61, 4.896, 22.973], [8.572, 2.963, 15.824], [8.462, 10.15, 23.403], [2.676, 6.792, 17.876], [3.601, 1.635, 13.808], [8.13, 4.895, 21.594], [8.132, 5.068, 13.334], [7.018, 6.646, 21.881], [3.205, 10.15, 23.397], [8.464, 6.649, 23.403], [1.769, 3.151, 21.86], [1.543, 10.236, 19.727], [0.123, 8.317, 19.257], [1.51, 6.794, 19.757], [3.166, 5.843, 16.172], [7.021, 10.147, 21.876], [4.362, 9.941, 19.203], [3.615, 1.77, 18.728], [5.648, 3.145, 23.353], [5.603, 4.895, 21.394], [1.768, 6.652, 21.862], [2.884, 8.402, 21.578], [6.821, 2.855, 19.605], [8.133, 8.397, 21.589], [9.608, 8.398, 22.972], [0.357, 5.082, 19.213], [9.51, 6.629, 19.584], [5.604, 8.391, 21.394], [8.463, 3.145, 23.406], [9.61, 1.399, 22.972], [5.649, 6.644, 23.353], [8.054, 6.528, 18.138], [0.353, 4.901, 21.381], [5.503, 8.215, 19.284], [6.929, 6.764, 19.723], [9.47, 10.038, 19.421], [0.405, 3.151, 23.338], [5.479, 1.288, 19.306], [6.206, 1.575, 17.36], [4.351, 4.899, 22.975], [5.648, 10.148, 23.344], [7.711, 3.2, 13.991], [3.843, 8.42, 16.968], [2.887, 1.4, 21.576], [2.448, 4.813, 18.618], [4.352, 8.398, 22.975], [6.543, 4.901, 17.198], [6.494, 6.368, 14.956], [0.145, 1.203, 19.332], [2.882, 4.904, 21.579], [0.404, 6.649, 23.339], [5.03, 5.16, 15.655], [0.358, 1.405, 21.381], [4.353, 1.398, 22.973], [8.942, 2.678, 12.363], [6.834, 10.224, 19.606], [8.135, 1.398, 21.586], [8.084, 9.872, 17.928], [3.206, 3.151, 23.389], [3.206, 6.652, 23.394], [0.549, 5.49, 15.478], [8.497, 10.444, 15.994], [5.793, 3.612, 14.6], [4.975, 1.816, 15.592], [6.745, 8.321, 17.678], [2.828, 10.173, 17.964], [1.25, 1.201, 17.532], [1.34, 8.417, 12.074], [2.926, 6.51, 11.773], [4.484, 3.202, 12.122], [10.194, 4.247, 12.212], [1.502, 6.473, 13.865], [4.189, 6.867, 19.1], [0.898, 3.592, 16.521], [8.171, 7.688, 13.343], [6.105, 9.521, 14.995], [10.336, 1.955, 16.083], [1.73, 0.631, 12.123], [3.714, 0.35, 16.163], [0.63, 6.118, 17.38], [4.213, 8.955, 15.137], [7.559, 6.665, 10.354], [9.007, 4.574, 18.309]]}, "notes_on_the_results": {"known_limit": "Where our DFT code holds a lanthanide's 4f shell in the core, it uses pslibrary's PAW files with an added f projector. That projector was set by agreement with VASP, so a repeat in VASP isn't wholly independent. "}, "run_times": ["melt and quench of 2 cells with the learned potential PET-MAD, 64 runs (167 atoms): 2,367 to 5,759 s each on 4 vCPUs (AMD EPYC, Intel Xeon).", "r²SCAN relaxation in our DFT code, 127 runs (167 atoms): 127 to 958 s each on 16 vCPUs (AMD EPYC, Intel Xeon).", "HSE06 single point in our DFT code, 4 runs (167 atoms): 510 to 1,216 s each on 16 vCPUs (AMD EPYC, Intel Xeon)."]}